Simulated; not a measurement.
{"formula": "Mg(ClO3)2·6H2O", "space_group": "P2_1/c", "property": "orbital make-up of the electronic states", "method": {"name": "r²SCAN+rVV10, with Löwdin's projections of the states", "program": "our DFT code", "known_error": "In our tests on 61 crystals, our DFT code and VASP agreed within 0.05 eV on a centre and 1 point on a share nine times in ten, but another choice of orbitals often changes a share by 10 to 60% of itself, and typically moves a centre by 0.1 eV, or by 0.3 for an early metal's d and 0.7 for a metal's p."}, "notes": ["Our DFT code projects the states on free atoms' orbitals, made orthogonal by Löwdin's method, and our own script averages over energy, so counts and shares are approximate.", "A shell's centre is the mean energy of the middle 80% of its filled states, over all its element's atoms, and its marks are the means around their 10% and 90% points. Its count includes its share of the bonds, so a formally empty shell has one too.", "What a shell has below the lowest energy that is counted, as in the 2s bands of N, O and F, is left out, so its count can be short.", "Energies are from the valence-band top, and states are counted down to −12 eV. A shell may have gaps between its marks, so its centre is a mean and needn't be a level. Weight in a distant band can pull a mark far out, and the centre too.", "The shares of the highest filled and the lowest empty state are means over any states that are degenerate with them. Those within 0.3 eV can differ, since a flatter band nearby can outweigh that state.", "The rest of the states lies in shells that aren't named, such as most elements' outer s, or in no orbital, as between the atoms. Most metals' empty p shells aren't projected on, so their neighbours' counts and shares take in part of that weight.", "The remaining notes are on the crystal's structure and ground state.", "In a crystal of molecules, the gap in r²SCAN+rVV10 was typically 35 to 45% narrower than by G₀W₀ in our tests."], "structure": {"cell": {"a": 6.281, "b": 6.448, "c": 13.424, "beta": 99.01}, "sites": [["Mg", "2a", 0, 0, 0], ["H", "4e", 0.0702, 0.089, 0.2031], ["H", "4e", 0.1688, 0.6483, 0.3439], ["H", "4e", 0.1758, 0.1651, 0.4214], ["H", "4e", 0.1647, 0.1114, 0.5337], ["H", "4e", 0.3484, 0.7094, 0.5854], ["H", "4e", 0.4161, 0.0266, 0.0786], ["Cl", "4e", 0.4766, 0.5527, 0.8018], ["O", "4e", 0.0412, 0.5716, 0.3553], ["O", "4e", 0.1054, 0.2023, 0.4785], ["O", "4e", 0.3, 0.3985, 0.8073], ["O", "4e", 0.313, 0.5782, 0.5508], ["O", "4e", 0.3205, 0.5417, 0.1447], ["O", "4e", 0.4301, 0.7645, 0.3631]], "relaxed_in": "r²SCAN+rVV10", "starting_structure": "a calculated one from the Materials Project"}, "values": {"filled_shells": {"H 1s": {"electrons_per_atom": 0.4, "centre_eV": -6.75, "lower_mark_eV": -7.8, "upper_mark_eV": -3.7}, "Cl 3p": {"electrons_per_atom": 2.4, "centre_eV": -6.63, "lower_mark_eV": -8.9, "upper_mark_eV": -1.9}, "O 2p": {"electrons_per_atom": 4.9, "centre_eV": -3.09, "lower_mark_eV": -7.2, "upper_mark_eV": -0.6}}, "shares_within_0.3_eV_of_the_valence_band_top_percent": {"O 2p": 76, "Cl 3p": 11, "H 1s": 1, "the rest": 12}, "shares_within_0.3_eV_of_the_conduction_band_bottom_percent": {"Cl 3p": 37, "O 2p": 28, "H 1s": 10, "the rest": 24}, "shares_of_the_highest_filled_state_percent": {"O 2p": 75, "Cl 3p": 12, "H 1s": 1, "the rest": 13}, "shares_of_the_lowest_empty_state_percent": {"Cl 3p": 36, "O 2p": 28, "H 1s": 11, "the rest": 26}}, "ground_state": {"method": "r²SCAN+rVV10", "program": "our DFT code", "energy_above_hull_meV_per_atom": 43, "magnetic_order": "none"}, "run_times": {"this_property": ["Our DFT code, r²SCAN+rVV10 single point with density of states (54 atoms, 48 k-points, 405-point k-mesh for the density of states): 76 s on 16 vCPUs (AMD EPYC)."]}}